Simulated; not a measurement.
{"formula": "Hg3AsSe4I", "space_group": "P6_3mc", "property": "piezoelectric response", "method": {"name": "r²SCAN+rVV10, from the Berry phases and stresses of strained cells, the Born charges and the vibrations at Γ, at 0 K, with the response to a field in r²SCAN", "program": "dft", "known_error": "In our tests of r²SCAN on three crystals like wurtzite, d₃₃ was 2 to 20% from the measured one, and a soft crystal's coefficients, or those whose electrons' and atoms' parts largely cancel, can be much further off."}, "notes": ["The coefficients are the independent ones of one domain, in Voigt's notation, with x along a and y in the plane of a and b. e is for a held strain, and d for a free crystal. Both change sign in the inverted crystal.", "The values leave out spin–orbit coupling.", "The remaining notes are on the crystal's structure and ground state.", "The gap in r²SCAN+rVV10 is typically 20 to 30% too narrow, by our tests.", "With spin–orbit coupling a gap in r²SCAN+rVV10 is usually too narrow, so it needn't be nearer the real one than the gap without."], "caution": "The crystal's structure or ground state is in some doubt; see the notes after the results.", "structure": {"cell": {"a": 7.75, "c": 9.986}, "sites": [["Hg", "6c", 0.4965, 0.5035, 0], ["As", "2a", 0, 0, 0.011], ["Se", "2b", "1/3", "2/3", 0.1381], ["Se", "6c", 0.1509, 0.8491, 0.3788], ["I", "2b", "1/3", "2/3", 0.7211]], "relaxed_in": "r²SCAN+rVV10", "starting_structure": "a measured one from the Crystallography Open Database"}, "values": {"largest_longitudinal_e_C_per_m2": 0.17, "largest_longitudinal_d_pC_per_N": 9.5, "largest_shear_d_pC_per_N": 10.1, "size_of_hydrostatic_d_pC_per_N": 5.7, "largest_longitudinal_g_mV_m_per_N": 97.6, "largest_thickness_coupling_k2_percent": 1.2, "largest_shear_thickness_coupling_k2_percent": 1.0, "largest_clamped_film_e31f_C_per_m2": 0.14, "largest_harvesting_figure_GPa": 0.19, "e_C_per_m2": {"e15": -0.07, "e31": -0.01, "e33": 0.17}, "d_pC_per_N": {"d15": -6.0, "d31": -1.9, "d33": 9.5}, "elastic_constants_GPa": {"C11": 67.9, "C12": 28.1, "C13": 17.7, "C33": 24.6, "C44": 11.1}}, "ground_state": {"method": "r²SCAN+rVV10", "program": "dft", "energy_above_hull_meV_per_atom": 0, "magnetic_order": "none"}, "notes_on_the_results": {"notes": ["The longitudinal e is largest in size along c, at +0.17 C/m². Of that, −0.03 comes from the electrons with the atoms held, and +0.20 from the atoms' shifts, to which the vibration at 88 cm⁻¹ (82% I, by kinetic energy) gives +0.12.", "A plate's most nearly longitudinal thickness vibration has a coupling k² of up to 1.2%, with the plate's normal along c. Along it, the static permittivity with the cell held is 10.9, and the stiffness against stretching is 25 GPa. A shear thickness vibration's k² is up to 1.0%, with the normal along any direction 24° from c. Its motion is along (x, y, z) = (0.74, 0.00, −0.67) if the normal lies between x and z, with an e of 0.11 C/m² in size and a stiffness at zero field of 10.7 GPa. The static permittivity along that normal is 12.2.", "In a film that its substrate holds in the plane, the transverse coefficient e₃₁,f, which is the charge on its faces for a stretch in the plane, is up to 0.14 C/m² in size, with the film's normal along any direction 51° from c. With that normal, e₃₁,f is +0.14 C/m² for a stretch along (x, y, z) = (−0.63, 0.00, 0.78) if the normal lies between x and z, against 0.00 for one across that. Of the +0.14, −0.27 comes from the electrons with the atoms held, and +0.41 from the atoms' shifts, to which the vibration at 135 cm⁻¹ (81% Se and 17% Hg, by kinetic energy) gives +0.24. The harvesting figure e₃₁,f²/ε is up to 0.19 GPa, with the normal along c, where e₃₁,f is 0.13 C/m² in size and the film's relative permittivity is 11.0.", "In size, the largest longitudinal d is 9.5 pC/N, along c. The largest voltage coefficient g of a plate with electrodes on its faces, which is d over the free crystal's permittivity, both along its normal, is 97.6 mV m/N, along c. The largest shear coefficient of any cut is 10.1 pC/N in size, with the field along any direction 32° from c, and the shear in a plane that contains the field. The hydrostatic coefficient, which is the polarisation that an equal pressure on all sides gives, is 5.7 pC/N in size. For a field along the polar axis, in whichever sense gives the larger result, the least of the three principal strain coefficients is −1.9 pC/N.", "The remaining notes are on the crystal's structure and ground state.", "The ground state's band edges weren't searched for again with spin–orbit coupling, so its gap with that may be too wide."]}, "run_times": {"this_property": ["r²SCAN+rVV10 finite-difference Γ-point phonons with their ground state (18 atoms, 48 k-points): 5.0 min on 16 vCPUs (Intel Xeon).", "r²SCAN DFPT permittivity and Born charges with their ground state (18 atoms, 48 k-points, 100-point k-mesh for the density and further k-points of its own for the field's response): 2.0 min on 16 vCPUs (AMD EPYC).", "r²SCAN+rVV10 single point with Berry-phase polarisation, 3 runs (18 atoms, 100 k-points): 65 to 74 s each on 4 vCPUs (Intel Xeon), summing to 3.5 min.", "r²SCAN+rVV10 single point with Berry-phase polarisation, 2 runs (18 atoms, 100 k-points): 42 to 54 s each on 16 vCPUs (Intel Xeon).", "Together these used 2.5 vCPU-hours."]}}